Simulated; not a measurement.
{"subject": "A step of wet etching: the Si–Si bond of Si(SiH₃)F₂–SiH₃, attacked in water by OH⁻, with 6 further water molecules", "context": "The cluster is a free molecule that stands for one site of silicon, with no lattice to hold it. The etchant is met in TMAH, KOH and ammonia baths. Clusters and etchants are crossed systematically, so this needn't be a workable etch, and one step's rate isn't a film's etch rate.", "cluster_smiles": "F[Si:1](F)([SiH3])[SiH3:2]", "etchant_smiles": "[OH-:3]", "numbered_atoms": "1 is the centre, 2 leaves it, and 3 or an atom like it attacks. Protons on N, O, S and halogens are free to move, so the names are of the starting forms.", "total_charge": -1, "method": {"search": "A learned potential (OrbMol-v2), with a correction for the solvent that we fitted to DFT, searched at random for the complexes, intermediates and saddles, with protons passing directly or by way of the other molecules. It kept only paths on which the named etchant breaks the named bond, though a water may bind the centre too, and which leave the cluster's other bonds whole. So an attack by another of the molecules, on another bond or on a capping group may be faster. Most of that search ran on a quicker network that we taught to copy the potential, which then refined the lowest. All structures are closed shells, so no path by way of radicals, or of the solid's own electrons and holes, was searched.", "structures_and_vibrations": "B3LYP-D4 in PySCF, in a C-PCM continuum of water with SMD's radii (but at least 2 Å for metals), then converged the lowest candidates, followed each saddle downhill to both its ends by relaxations in short steps, and gave the vibrations, by differences of its forces. Its basis is def2-SVP on H to F, and def2-TZVP on heavier atoms without the main groups' f functions, with diffuse functions on N, chalcogens and halogens. Every structure, vibration and energy here is from DFT or beyond. ", "energies": "Final energies are single points by PySCF, in the def2-TZVPD basis with density fitting, in SMD's continuum of water at 25 °C, with SMD18's radii for Br and I and at least 2 Å for each metal. Elements past Kr have def2's scalar-relativistic core potentials, and there is no other relativity, no spin–orbit coupling and no counterpoise correction. The second continuum is C-PCM, with 1.2 times the van der Waals radii (1.32 Å for H, and at least 2.4 Å for metals) and no surface tensions. The values in a vacuum are on the same structures. There most ions with two or more negative charges don't bind their last electrons, which only the basis holds in. CCSD(T) is a composite estimate of its basis limit in a vacuum, with ωB97M-V's solvation energy added: Hartree–Fock in quadruple zeta, MP2's correlation extrapolated from triple and quadruple zeta (both by PySCF), and Psi4's DLPNO-CCSD(T) less its local MP2 in triple zeta, with its normal cut-offs, but for a tight one on pairs and looser ones on triples. The bases are jun-cc-pV(n+d)Z for H, B to F and Al to Cl, cc-pwCVnZ for the d block, and aug-cc-pwCVnZ less its highest diffuse shell for the heavier p block, with core potentials from Cu on. The d block's outer cores and the heavier p block's d shells are correlated, and other cores are frozen. On 14 small reactions of ours, the local approximation was 0.014 eV (0.6% of their mean size) from canonical CCSD(T) on average, and at most 0.04 eV (3%), and bound every complex a little too weakly.", "charges_and_bond_orders": "Charges, Wiberg's bond orders (both in intrinsic atomic orbitals) and frontier levels are ωB97M-V's in SMD. Atoms are numbered by their lines in that point's own structure, and angles are in degrees.", "free_energies": "A free energy adds to each method's energy the zero-point and thermal terms of a rigid rotor and harmonic oscillator, with Grimme's free-rotor entropy for soft modes, at 1 mol/L. Each state is the lowest arrangement that was found for it, with no symmetry number or entropy of conformers, so values are for one bond. Changes of conformer and of hydrogen bonds, the moves of protons away from an intermediate's centre or within the reactants' and products' complexes, and a metal's uptake of water are all taken to be fast.", "barriers_and_rates": "The barrier is the largest rise in free energy along the path, from the separate reactants, their complex, or any intermediate that is reached before that rise's top. B3LYP-D4, with estimated thermal terms, judges which minima off the path are so reached. But where such a minimum seemed deep enough to raise the barrier, and its way in lay within about 30 kJ/mol of that top, ωB97M-V at 25 °C settles it for all methods. Every method's barrier is along the path that is lowest by ωB97M-V, which needn't be its own lowest. Rates are Eyring's, with no tunnelling or recrossing. The continuum is that of pure water at 25 °C at every temperature, which is a rough stand-in for a hot or concentrated bath, and its own entropy is counted in the energy. Bringing molecules together costs a gas's entropy here, so a barrier from the separate reactants probably grows too fast with temperature, by roughly 15 kJ/mol in 100 K, and these rates give no reliable activation energy."}, "known_errors": "These calculations missed their check against measurements, in every method. On 31 measured rates of molecules in water, ωB97M-V's barriers are 13 kJ/mol (17%) off on average, which is over a hundredfold in rate. It orders 49 of 53 clearly different pairs of molecules' rates rightly, but its differences are about as far off as the measured ones are large. Against 19 etch rates of Si, Ge and their compounds, each taken as one site's barrier, it's 27 kJ/mol (30%) off, and orders only 16 of 21 clear pairs rightly, so it doesn't predict selectivities. Its 22 activation energies are 30 kJ/mol (51%) too low on average. No molecule tested an oxidation, fluoride's attack on Si, or any bond of Si or Ge but Si–O, and nothing tested HfO₂, ZrO₂, a low-k film or any III–V compound but AlN. For Si–Si and Si–H bonds, ωB97M-V's barriers are 4 kJ/mol (5%) off on average against five etch rates of silicon, in baths with no oxidant. Water's own path also runs in such a bath, so a barrier above water's doesn't mean that this etchant slows the step. In our own tests, three new searches in place of the one, with an earlier and less thorough way of following them up, moved 102 barriers by 4 kJ/mol (6%) on average, 13 of them by over 10, and by at most 26. Converging and vibrating the structures again in a triple-zeta basis on every atom moved 21 smaller cases' barriers by 1.2 kJ/mol (1.4%) on average, and by at most 4. The forces leave out the grid's response. Adding it, on a finer grid, moved 34 structures' free energies by 0.3 kJ/mol on average (0.4% of a typical barrier), and by at most 3.", "separate_reactants": {"about": "The zero of every level is the cluster alone at 1 mol/L, and the etchant together with its waters at 1 mol/L, each in the continuum. The etchant's waters are arranged as in a further search, for forms with fewer hydrogen bonds, whose softer vibrations lower the free energy. ", "cluster": {"centre": "Si2", "centre's_charge": 1.17, "centre's_neighbours": [{"atoms": "Si2–Si5", "group": "SiH₃, which leaves", "length_ang": 2.356, "bond_order": 0.94, "charge": 0.35}, {"atoms": "Si2–F1", "group": "F", "length_ang": 1.63, "bond_order": 0.62, "charge": -0.58, "hydrogen_bonds_accepted": 0, "angle_from_the_leaving_atom": 108}, {"atoms": "Si2–F3", "group": "F", "length_ang": 1.63, "bond_order": 0.62, "charge": -0.58, "hydrogen_bonds_accepted": 0, "angle_from_the_leaving_atom": 108}, {"atoms": "Si2–Si4", "group": "SiH₃", "length_ang": 2.356, "bond_order": 0.94, "charge": 0.35, "angle_from_the_leaving_atom": 120}], "highest_filled_eV": -9.652, "lowest_empty_eV": 0.825}, "etchant_with_its_waters": {"molecules": "OH⁻ + 6 H₂O", "highest_filled_eV": -10.06}}, "mechanism": "associative: the centre takes a new group, and the bond breaks afterwards", "lowest_path_found": [{"point": "the reactants' complex", "molecules": "Si₃H₆F₂ + OH⁻ + 6 H₂O", "free_energy_at_25_C_kJ_per_mol": {"ωB97M-V": 24.5, "PBE0-D3(BJ)": 32.8, "r²SCAN-D4": 27.3, "LC-ωPBE-D3(BJ)": 29.6, "ωB97M-V in C-PCM": 20.8}, "energy_without_thermal_terms_by_ωB97M-V_kJ_per_mol": -45.3, "centre": "Si2", "centre's_charge": 1.15, "centre's_neighbours": [{"atoms": "Si2–Si5", "group": "SiH₃, which leaves", "length_ang": 2.342, "bond_order": 0.94, "charge": 0.36}, {"atoms": "Si2–F1", "group": "F", "length_ang": 1.657, "bond_order": 0.57, "charge": -0.61, "hydrogen_bonds_accepted": 0, "angle_from_the_leaving_atom": 104}, {"atoms": "Si2–F3", "group": "F", "length_ang": 1.645, "bond_order": 0.59, "charge": -0.6, "hydrogen_bonds_accepted": 0, "angle_from_the_leaving_atom": 108}, {"atoms": "Si2–Si4", "group": "SiH₃", "length_ang": 2.341, "bond_order": 0.94, "charge": 0.35, "angle_from_the_leaving_atom": 129}]}, {"point": "saddle 1", "what": "Between the two ends of its descents, Si2–O6 forms and H24 moves from O6 to O9.", "unstable_mode_per_cm": "418i", "that_mode_mostly_changes": ["O9–H24", "O6–H24"], "free_energy_at_25_C_kJ_per_mol": {"ωB97M-V": 22.6, "PBE0-D3(BJ)": 28.5, "r²SCAN-D4": 22.4, "LC-ωPBE-D3(BJ)": 25.7, "ωB97M-V in C-PCM": 18.9}, "energy_without_thermal_terms_by_ωB97M-V_kJ_per_mol": -43.8, "note": "By ωB97M-V, with the thermal terms, it lies under a neighbouring minimum, and so is no barrier from that side.", "centre": "Si2", "centre's_charge": 1.15, "centre's_neighbours": [{"atoms": "Si2–Si5", "group": "SiH₃, which leaves", "length_ang": 2.342, "bond_order": 0.94, "charge": 0.35}, {"atoms": "Si2–F1", "group": "F", "length_ang": 1.667, "bond_order": 0.55, "charge": -0.62, "hydrogen_bonds_accepted": 0, "angle_from_the_leaving_atom": 101}, {"atoms": "Si2–F3", "group": "F", "length_ang": 1.646, "bond_order": 0.59, "charge": -0.6, "hydrogen_bonds_accepted": 0, "angle_from_the_leaving_atom": 110}, {"atoms": "Si2–Si4", "group": "SiH₃", "length_ang": 2.339, "bond_order": 0.94, "charge": 0.36, "angle_from_the_leaving_atom": 130}, {"atoms": "Si2–O6", "group": "OH₂", "length_ang": 2.487, "bond_order": 0.15, "charge": -0.79, "hydrogen_bonds_accepted": 1, "angle_from_the_leaving_atom": 79}], "other_changing_bonds": [{"atoms": "O6–H24", "length_ang": 1.143, "bond_order": 0.5}, {"atoms": "O9–H24", "length_ang": 1.296, "bond_order": 0.36}]}, {"point": "intermediate 1", "what": "an adduct", "molecules": "Si₃H₇OF₂⁻ + 6 H₂O", "free_energy_at_25_C_kJ_per_mol": {"ωB97M-V": -50.8, "PBE0-D3(BJ)": -41.3, "r²SCAN-D4": -45.3, "LC-ωPBE-D3(BJ)": -43.5, "ωB97M-V in C-PCM": -52.5}, "energy_without_thermal_terms_by_ωB97M-V_kJ_per_mol": -134.1, "centre": "Si2", "centre's_charge": 1.17, "centre's_neighbours": [{"atoms": "Si2–Si5", "group": "SiH₃, which leaves", "length_ang": 2.355, "bond_order": 0.91, "charge": 0.31}, {"atoms": "Si2–F1", "group": "F", "length_ang": 1.778, "bond_order": 0.42, "charge": -0.64, "hydrogen_bonds_accepted": 1, "angle_from_the_leaving_atom": 93}, {"atoms": "Si2–F3", "group": "F", "length_ang": 1.801, "bond_order": 0.41, "charge": -0.65, "hydrogen_bonds_accepted": 1, "angle_from_the_leaving_atom": 87}, {"atoms": "Si2–Si4", "group": "SiH₃", "length_ang": 2.359, "bond_order": 0.91, "charge": 0.28, "angle_from_the_leaving_atom": 122}, {"atoms": "Si2–O10", "group": "OH", "length_ang": 1.688, "bond_order": 0.7, "charge": -0.88, "hydrogen_bonds_accepted": 1, "angle_from_the_leaving_atom": 118}]}, {"point": "saddle 2", "what": "Between the two ends of its descents, Si2–Si5 breaks.", "unstable_mode_per_cm": "25i", "that_mode_mostly_changes": ["Si2–Si5"], "free_energy_at_25_C_kJ_per_mol": {"ωB97M-V": -9.8, "PBE0-D3(BJ)": -4.2, "r²SCAN-D4": -6.0, "LC-ωPBE-D3(BJ)": 9.8, "ωB97M-V in C-PCM": -14.4}, "energy_without_thermal_terms_by_ωB97M-V_kJ_per_mol": -87.8, "centre": "Si2", "centre's_charge": 1.55, "centre's_neighbours": [{"atoms": "Si2–Si5", "group": "SiH₃, which leaves", "length_ang": 3.242, "bond_order": 0.2, "charge": -0.23}, {"atoms": "Si2–F1", "group": "F", "length_ang": 1.649, "bond_order": 0.56, "charge": -0.61, "hydrogen_bonds_accepted": 0, "angle_from_the_leaving_atom": 172}, {"atoms": "Si2–F3", "group": "F", "length_ang": 1.627, "bond_order": 0.6, "charge": -0.59, "hydrogen_bonds_accepted": 0, "angle_from_the_leaving_atom": 76}, {"atoms": "Si2–Si4", "group": "SiH₃", "length_ang": 2.322, "bond_order": 0.93, "charge": 0.31, "angle_from_the_leaving_atom": 74}, {"atoms": "Si2–O6", "group": "OH", "length_ang": 1.627, "bond_order": 0.79, "charge": -0.9, "hydrogen_bonds_accepted": 1, "angle_from_the_leaving_atom": 89}]}, {"point": "intermediate 2", "what": "an intermediate with the bond broken and a new group on the centre", "molecules": "Si₂H₄OF₂ + SiH₃⁻ + 6 H₂O", "free_energy_at_25_C_kJ_per_mol": {"ωB97M-V": -12.7, "PBE0-D3(BJ)": -4.4, "r²SCAN-D4": -9.7, "LC-ωPBE-D3(BJ)": 13.4, "ωB97M-V in C-PCM": -20.4}, "energy_without_thermal_terms_by_ωB97M-V_kJ_per_mol": -91.4, "centre": "Si2", "centre's_charge": 1.62, "centre's_neighbours": [{"atoms": "Si2–Si5", "group": "SiH₃, which leaves", "length_ang": 6.822, "bond_order": 0, "charge": -0.28}, {"atoms": "Si2–F1", "group": "F", "length_ang": 1.627, "bond_order": 0.61, "charge": -0.6, "hydrogen_bonds_accepted": 0, "angle_from_the_leaving_atom": 154}, {"atoms": "Si2–F3", "group": "F", "length_ang": 1.618, "bond_order": 0.62, "charge": -0.59, "hydrogen_bonds_accepted": 0, "angle_from_the_leaving_atom": 85}, {"atoms": "Si2–Si4", "group": "SiH₃", "length_ang": 2.334, "bond_order": 0.92, "charge": 0.33, "angle_from_the_leaving_atom": 92}, {"atoms": "Si2–O10", "group": "OH", "length_ang": 1.611, "bond_order": 0.82, "charge": -0.92, "hydrogen_bonds_accepted": 1, "angle_from_the_leaving_atom": 49}]}, {"point": "saddle 3", "what": "Between the two ends of its descents, H27 moves from O6 to Si5 and H28 moves from O10 to O6.", "unstable_mode_per_cm": "595i", "that_mode_mostly_changes": ["O6–H28", "O10–H28"], "free_energy_at_25_C_kJ_per_mol": {"ωB97M-V": -10.3, "PBE0-D3(BJ)": -10.0, "r²SCAN-D4": -16.6, "LC-ωPBE-D3(BJ)": 11.3, "ωB97M-V in C-PCM": -15.0}, "energy_without_thermal_terms_by_ωB97M-V_kJ_per_mol": -77.7, "centre": "Si2", "centre's_charge": 1.62, "centre's_neighbours": [{"atoms": "Si2–Si5", "group": "SiH₃, which leaves", "length_ang": 5.722, "bond_order": 0, "charge": -0.26}, {"atoms": "Si2–F1", "group": "F", "length_ang": 1.625, "bond_order": 0.61, "charge": -0.59, "hydrogen_bonds_accepted": 0, "angle_from_the_leaving_atom": 141}, {"atoms": "Si2–F3", "group": "F", "length_ang": 1.624, "bond_order": 0.61, "charge": -0.59, "hydrogen_bonds_accepted": 0, "angle_from_the_leaving_atom": 89}, {"atoms": "Si2–Si4", "group": "SiH₃", "length_ang": 2.335, "bond_order": 0.92, "charge": 0.31, "angle_from_the_leaving_atom": 102}, {"atoms": "Si2–O10", "group": "OH", "length_ang": 1.594, "bond_order": 0.88, "charge": -0.96, "hydrogen_bonds_accepted": 2, "angle_from_the_leaving_atom": 33}], "other_changing_bonds": [{"atoms": "O6–H27", "length_ang": 1.028, "bond_order": 0.67}, {"atoms": "O6–H28", "length_ang": 1.222, "bond_order": 0.41}, {"atoms": "O10–H28", "length_ang": 1.192, "bond_order": 0.43}], "other_imaginary_modes_counted_as_real_per_cm": ["9i"]}, {"point": "the products' complex", "molecules": "Si₂H₅O₂F₂⁻ + SiH₄ + 5 H₂O", "free_energy_at_25_C_kJ_per_mol": {"ωB97M-V": -164.9, "PBE0-D3(BJ)": -134.9, "r²SCAN-D4": -153.3, "LC-ωPBE-D3(BJ)": -143.9, "ωB97M-V in C-PCM": -166.5}, "energy_without_thermal_terms_by_ωB97M-V_kJ_per_mol": -245.8, "centre": "Si2", "centre's_charge": 1.58, "centre's_neighbours": [{"atoms": "Si2–Si5", "group": "SiH₄, which leaves", "length_ang": 4.564, "bond_order": 0, "charge": 0.59}, {"atoms": "Si2–F1", "group": "F", "length_ang": 1.743, "bond_order": 0.46, "charge": -0.65, "hydrogen_bonds_accepted": 0}, {"atoms": "Si2–F3", "group": "F", "length_ang": 1.754, "bond_order": 0.45, "charge": -0.63, "hydrogen_bonds_accepted": 1}, {"atoms": "Si2–Si4", "group": "SiH₃", "length_ang": 2.351, "bond_order": 0.88, "charge": 0.27}, {"atoms": "Si2–O8", "group": "OH", "length_ang": 1.695, "bond_order": 0.67, "charge": -0.87, "hydrogen_bonds_accepted": 1}, {"atoms": "Si2–O10", "group": "OH", "length_ang": 1.676, "bond_order": 0.7, "charge": -0.89, "hydrogen_bonds_accepted": 1}]}], "barrier": {"at_25_C_kJ_per_mol": {"ωB97M-V": 41.1, "PBE0-D3(BJ)": 37.2, "r²SCAN-D4": 39.3, "LC-ωPBE-D3(BJ)": 56.9, "ωB97M-V in C-PCM": 38.1}, "range_over_the_methods_kJ_per_mol": 19.7, "that_range_as_percent_of_ωB97M-V's_barrier": 48, "by_ωB97M-V_it_runs": "from intermediate 1 to saddle 2", "its_parts_by_ωB97M-V_kJ_per_mol": {"energy_in_a_vacuum": 36.5, "the_continuum": 9.7, "zero_point_energy": -5.8, "thermal_enthalpy": -1.4, "minus_T_times_entropy": 2.0}, "the_same_rise_by_the_structures'_B3LYP-D4_kJ_per_mol": 51.1}, "rates": [{"celsius": 25, "barrier_by_ωB97M-V_kJ_per_mol": 41.1, "log10_of_the_rate_per_second_with_1_mol_per_L_of_etchant": {"ωB97M-V": 5.6, "PBE0-D3(BJ)": 6.3, "r²SCAN-D4": 5.9, "LC-ωPBE-D3(BJ)": 2.8, "ωB97M-V in C-PCM": 6.1}}, {"celsius": 80, "barrier_by_ωB97M-V_kJ_per_mol": 41.2, "log10_of_the_rate_per_second_with_1_mol_per_L_of_etchant": {"ωB97M-V": 6.8, "PBE0-D3(BJ)": 6.4, "r²SCAN-D4": 7.0, "LC-ωPBE-D3(BJ)": 4.4, "ωB97M-V in C-PCM": 7.2}}], "net_reaction": {"about": "That bond's reaction with the neutral reagent, between separate molecules in the continuum with no explicit water, each at 1 mol/L but for water, which is pure. Against eight measured equilibria, ωB97M-V's net reactions are 28 kJ/mol (109%) too favourable for the four in which HF replaces a borate's OH, and 6 (47%) off on average for the rest.", "smiles": "F[Si](F)([SiH3])[SiH3] + O >> O[Si](F)(F)[SiH3] + [SiH4]", "free_energy_at_25_C_kJ_per_mol": {"ωB97M-V": -133.8, "PBE0-D3(BJ)": -112.8, "r²SCAN-D4": -127.5, "LC-ωPBE-D3(BJ)": -120.1, "CCSD(T)": -129.5, "ωB97M-V in C-PCM": -138.4}, "energy_without_thermal_terms_by_ωB97M-V_kJ_per_mol": -118.2}, "other_saddles_or_held_points": {"about": "These are the structures' own B3LYP-D4 energies, with no thermal terms, above the reactants' complex. None is on the paths above.", "list": [{"between": ["the products' complex", "intermediate 1"], "is_a_saddle": true, "energy_kJ_per_mol": -11.7, "changing_bonds_ang": ["Si–Si 3.35", "Si–H 2.55"]}, {"between": ["intermediate 1", "an adduct"], "is_a_saddle": true, "energy_kJ_per_mol": -2.5, "changing_bonds_ang": ["O–H 1.10", "O–H 1.26", "O–H 1.17", "O–H 1.37"]}, {"between": ["the reactants' complex", "an adduct"], "is_a_saddle": false, "energy_kJ_per_mol": 11.5, "changing_bonds_ang": ["Si–O 3.37"]}]}, "starts_in_the_search": 7772, "doubts": ["Some of these results are doubtful; see the notes after them."], "series": ["Si–SiH₃, with F or SiH₃ on the centre, in which what changes is the number of SiH₃ groups on the centre", "Si(SiH₃)–SiH₃, with H or F on the centre, in which what changes is the number of F groups on the centre", "Si(SiH₃)–SiH₃, with OH or F on the centre, in which what changes is the number of F groups on the centre", "MF₂ with two M′H₃ groups, one of which leaves, in which what changes is the elements M and M′", "Si(SiH₃)F₂–SiH₃ with each etchant"], "structures_ang": {"the separate cluster": ["F 0.910 0.989 1.767", "Si 0.670 0.075 0.439", "F 2.112 -0.649 0.212", "Si 0.292 1.518 -1.384", "Si -0.909 -1.588 0.980", "H 1.452 2.432 -1.536", "H -0.944 2.298 -1.127", "H 0.124 0.700 -2.611", "H -2.196 -0.929 1.316", "H -0.420 -2.374 2.141", "H -1.090 -2.474 -0.197"], "the reactants' complex": ["F -3.673 -0.177 -1.067", "Si -2.191 0.313 -0.512", "F -2.435 1.937 -0.605", "Si -0.712 -0.307 -2.218", "Si -2.204 -0.309 1.746", "O 0.119 1.220 0.402", "O -1.790 -2.595 -0.323", "O -0.148 3.024 2.442", "O 1.837 -0.652 0.884", "O 1.829 2.563 -1.380", "O 0.740 -2.971 0.606", "O 3.346 0.341 -0.971", "H -1.412 -1.186 -3.194", "H 0.489 -1.012 -1.723", "H -0.273 0.912 -2.951", "H -3.384 -1.168 2.034", "H -0.975 -1.033 2.143", "H -2.323 0.910 2.592", "H 0.611 1.779 -0.240", "H -0.858 -2.771 -0.031", "H -1.894 -3.088 -1.150", "H -0.067 2.344 1.725", "H -0.989 2.817 2.874", "H 0.784 0.479 0.642", "H 2.254 -0.570 1.754", "H 2.284 3.299 -0.944", "H 2.446 1.789 -1.286", "H 1.301 -3.462 -0.012", "H 1.198 -2.058 0.721", "H 2.780 -0.094 -0.235", "H 3.308 -0.272 -1.720"], "saddle 1": ["F -3.250 0.864 -1.786", "Si -1.625 0.860 -1.412", "F -1.355 2.456 -1.710", "Si -0.702 -0.420 -3.138", "Si -1.678 0.476 0.898", "O 0.798 0.986 -0.865", "O 2.422 -0.862 2.540", "O 1.291 2.922 0.921", "O 1.838 -1.076 -0.082", "O 1.372 1.652 3.334", "O 0.161 -3.085 -0.069", "O -2.223 -2.092 -0.968", "H -1.761 -0.980 -4.021", "H 0.139 -1.533 -2.642", "H 0.157 0.463 -3.976", "H -1.485 1.768 1.612", "H -3.010 -0.054 1.299", "H -0.634 -0.467 1.355", "H 1.303 1.309 -1.627", "H 2.048 0.002 2.816", "H 2.221 -0.929 1.565", "H 1.083 2.210 0.251", "H 0.545 3.538 0.871", "H 1.307 0.019 -0.527", "H 2.620 -1.268 -0.618", "H 0.454 1.525 3.618", "H 1.304 2.140 2.473", "H 0.825 -2.317 -0.074", "H 0.120 -3.376 0.854", "H -2.896 -2.251 -0.291", "H -1.390 -2.481 -0.599"], "intermediate 1": ["F -1.601 1.065 -1.957", "Si -1.057 -0.508 -1.333", "F -0.529 -2.108 -0.696", "Si -2.676 -0.317 0.371", "Si -1.514 -1.595 -3.372", "O 0.739 -2.015 1.736", "O 3.476 1.451 1.011", "O 0.076 0.343 2.975", "O 2.739 -1.022 0.112", "O 0.482 0.147 -1.097", "O 0.790 2.005 0.895", "O -1.198 3.426 -0.553", "H -2.576 -1.344 1.447", "H -2.646 1.017 1.036", "H -4.043 -0.455 -0.217", "H -1.954 -0.699 -4.479", "H -0.314 -2.336 -3.863", "H -2.589 -2.615 -3.195", "H 0.254 -0.538 2.554", "H 3.130 -0.171 0.438", "H 3.770 1.459 1.935", "H -0.859 0.321 3.228", "H 0.466 1.492 1.675", "H 1.185 -0.456 -0.776", "H 3.466 -1.519 -0.292", "H 0.138 -2.154 0.976", "H 0.670 1.375 0.142", "H 1.567 -1.728 1.287", "H 2.533 1.756 1.038", "H -1.402 2.639 -1.099", "H -0.524 3.083 0.071"], "saddle 2": ["F 1.789 -2.946 0.152", "Si 1.871 -1.300 0.208", "F 3.316 -1.107 -0.516", "Si 1.871 -0.839 2.483", "Si 2.455 1.878 0.476", "O 0.653 -0.950 -0.812", "O -1.239 -2.502 -2.052", "O -0.945 1.537 1.108", "O -3.204 -0.886 -0.922", "O -2.220 -0.825 1.685", "O -2.230 1.590 -1.366", "O 0.313 1.215 -2.257", "H 0.712 0.004 2.851", "H 3.142 -0.166 2.849", "H 1.787 -2.095 3.294", "H 2.287 2.677 -0.820", "H 3.972 1.808 0.482", "H 2.287 3.040 1.445", "H 0.565 -0.078 -1.305", "H -1.250 -3.397 -1.680", "H -0.500 -2.041 -1.589", "H -1.365 1.680 0.231", "H 0.007 1.400 0.917", "H -2.927 -0.929 0.024", "H -2.577 -1.497 -1.376", "H -1.688 -0.002 1.543", "H -1.567 -1.534 1.784", "H -2.907 2.206 -1.685", "H -2.668 0.699 -1.279", "H -0.614 1.460 -2.015", "H 0.877 1.900 -1.857"], "intermediate 2": ["F -2.394 3.579 -1.670", "Si -1.200 2.522 -1.351", "F -0.229 3.446 -0.445", "Si -0.238 1.865 -3.373", "Si 1.628 -2.697 2.011", "O -1.715 -1.158 -0.647", "O 0.841 -1.680 -1.489", "O 1.417 0.984 1.789", "O -1.553 -1.767 2.053", "O -1.852 1.386 -0.413", "O 1.371 0.921 -0.924", "O -1.277 0.988 2.327", "H 1.136 2.408 -3.493", "H -1.062 2.404 -4.487", "H -0.226 0.387 -3.462", "H 2.592 -1.525 2.239", "H 2.472 -3.741 2.735", "H 2.135 -3.024 0.601", "H 1.745 0.101 2.041", "H 1.277 -2.201 -0.789", "H 1.130 -0.747 -1.321", "H 0.460 0.985 2.046", "H 1.408 0.974 0.068", "H -2.127 -2.385 2.532", "H -0.619 -2.143 2.131", "H -0.814 -1.413 -0.972", "H -1.767 0.373 -0.564", "H -1.731 -1.450 0.295", "H 2.192 1.333 -1.231", "H -1.447 0.018 2.337", "H -1.553 1.260 1.427"], "saddle 3": ["F -0.215 -1.227 3.937", "Si 0.671 -0.196 3.047", "F 2.179 -0.761 3.263", "Si 0.488 1.944 3.964", "Si 2.011 0.993 -2.388", "O 1.455 -1.419 -0.266", "O -0.529 -2.696 -1.570", "O -1.223 -0.668 -3.227", "O -2.536 0.546 -1.145", "O 0.261 -0.303 1.511", "O -2.049 -1.637 0.558", "O -0.490 1.974 0.100", "H 0.843 1.915 5.405", "H 1.408 2.858 3.242", "H -0.910 2.418 3.805", "H 3.237 1.535 -3.109", "H 1.103 0.905 -3.619", "H 1.477 2.346 -1.906", "H -0.770 -2.034 -2.273", "H 0.780 -1.968 -0.754", "H -1.604 -2.172 -0.133", "H -0.415 -0.147 -3.388", "H -2.499 -0.232 -0.540", "H -1.713 -0.163 -2.527", "H -1.855 1.150 -0.766", "H -0.421 -3.549 -2.016", "H 1.729 -0.684 -0.931", "H 0.867 -0.863 0.650", "H -1.306 -1.176 1.003", "H 0.226 2.121 -0.544", "H -0.198 1.188 0.617"], "the products' complex": ["F -1.621 1.242 0.456", "Si -1.224 0.034 -0.735", "F -0.832 -1.142 -1.976", "Si -3.271 0.542 -1.773", "Si -0.287 3.805 1.659", "O 2.332 -1.776 1.596", "O 0.494 -3.382 0.207", "O 0.207 0.854 -1.130", "O 0.180 -0.454 2.784", "O -1.106 -1.114 0.481", "O 1.462 -2.571 -2.341", "O 2.595 -0.467 -0.863", "H -4.409 0.359 -0.825", "H -3.307 1.975 -2.188", "H -3.594 -0.260 -2.988", "H -1.739 4.050 1.499", "H 0.331 3.499 0.345", "H 0.352 5.033 2.199", "H 0.311 1.680 -0.634", "H 1.166 -2.925 0.766", "H -0.657 -1.963 0.255", "H 1.767 0.063 -0.981", "H 0.612 -2.085 -2.370", "H 0.253 0.511 2.843", "H -0.048 2.690 2.606", "H 1.656 -1.250 2.081", "H -0.364 -0.620 1.972", "H 2.509 -1.259 0.778", "H 2.060 -1.916 -1.920", "H 3.324 0.124 -1.103", "H 0.848 -3.276 -0.702"]}, "notes_on_the_results": {"doubts": ["For saddle 2: the surface is so flat that the vibrations don't confirm it as a saddle."]}, "run_times": ["search by a learned potential (OrbMol-v2) plus a model of solvation (31 atoms): 686 s on 32 vCPUs (AMD EPYC).", "convergence of saddles, with the descents to their ends, by B3LYP-D4 in C-PCM water, in PySCF, 6 runs (31 atoms): 249 to 1,396 s each on 16 vCPUs (AMD EPYC, Intel Xeon).", "relaxation of the lowest candidates by B3LYP-D4 in C-PCM water, in PySCF, 4 runs (31 atoms): 427 to 577 s each on 16 vCPUs (AMD EPYC).", "vibrations by B3LYP-D4 in C-PCM water, in PySCF, 7 runs (31 atoms): 532 to 893 s each on 32 vCPUs (AMD EPYC, Intel Xeon).", "def2-TZVPD single points in PySCF, in four functionals in SMD water, and in ωB97M-V also in C-PCM and a vacuum, 10 runs (31 atoms): 541 to 917 s each on 8 vCPUs (AMD EPYC, Intel Xeon).", "search by a learned potential (OrbMol-v2) plus a model of solvation, 2 runs (11 to 20 atoms): 17 to 803 s each on 16 vCPUs (AMD EPYC).", "relaxation of the lowest candidates by B3LYP-D4 in C-PCM water, in PySCF, 5 runs (3 to 20 atoms): 15 to 267 s each on 4 vCPUs (AMD EPYC).", "vibrations by B3LYP-D4 in C-PCM water, in PySCF, 4 runs (3 to 11 atoms): 7 to 132 s each on 4 vCPUs (AMD EPYC).", "vibrations by B3LYP-D4 in C-PCM water, in PySCF (20 atoms): 323 s on 16 vCPUs (AMD EPYC).", "search by a learned potential (OrbMol-v2) plus a model of solvation, 3 runs (3 to 9 atoms): 10 to 184 s each on 4 vCPUs (AMD EPYC).", "def2-TZVPD single points in PySCF, in four functionals in SMD water, and in ωB97M-V also in C-PCM and a vacuum, 5 runs (3 to 20 atoms): 18 to 290 s each on 4 vCPUs (AMD EPYC)."]}